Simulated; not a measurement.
{"formula": "TiCoRhGe", "space_group": "F-43m", "property": "plasma frequency and Fermi velocity", "method": {"name": "r²SCAN", "program": "The DFT code and BoltzTraP2 26.3.1", "known_error": "In our tests on 28 metals, its plasma frequencies missed the measured ones by 13% in the median and were mostly too high, most of all in the magnets Fe and FeSn, at 1.7 and 2.6 times the measured."}, "notes": ["BoltzTraP2 interpolated the bands from 834 irreducible k-points. The sums over the Fermi surface are at 300 K, without spin–orbit coupling. The plasma frequency is Drude's, unscreened. All electrons are taken to have one mean free path λ, which isn't calculated. Correlations that make electrons heavier are left out.", "These are the figures of the magnetic order that is given, and can change much with that order.", "The remaining notes are on the crystal's structure and ground state.", "r²SCAN puts the magnetic metals Cr, Fe and Co too low in energy beside many of their compounds, so one that has been made can seem unstable, most of all where that element is among its competing phases.", "r²SCAN can give a metal moments that are too large, or that the real one lacks, and can choose the wrong order."], "caution": "Some of these results are doubtful; see the notes after them.", "structure": {"cell": {"a": 5.991}, "sites": [["Ti", "4a", 0, 0, 0], ["Co", "4c", 0.25, 0.25, 0.25], ["Rh", "4d", 0.75, 0.75, 0.75], ["Ge", "4b", 0.5, 0.5, 0.5]], "relaxed_in": "r²SCAN", "starting_structure": "a calculated one from the Alexandria database"}, "values": {"plasma_frequency_eV": 0.95, "rms_fermi_velocity_1e5_m_per_s": 1.85, "resistivity_times_mean_free_path_1e-16_ohm_m2": 109, "spin_polarisation_of_current_percent": 100}, "ground_state": {"method": "r²SCAN", "program": "dft", "energy_above_hull_meV_per_atom": 34, "magnetic_order": "ferromagnetic"}, "notes_on_the_results": {"notes": ["The mean plasma frequency is 0.95 eV for the majority spin and 0.00 eV for the minority spin, which add in squares. In these sums the two spins have 0.13 and 0.00 states per eV and atom. With one relaxation time, the current's spin polarisation is 100%, in favour of the majority spin.", "In this method it has few carriers, whose number rests on a slight overlap of the bands, so these figures are only rough.", "The remaining notes are on the crystal's structure and ground state.", "The crystal's relaxation moved far from the starting structure.", "The crystal's relaxation began in space group I-4m2 with 4 atoms in the primitive cell, and ended within 0.03 Å of the higher symmetry of space group F-43m."]}, "run_times": {"this_property": ["r²SCAN single point with band energies, 5 runs (4 atoms, 16×16×16 k-mesh, spin-polarised): from 23 s (bands at 126 k-points) to 40 s (bands at 834 k-points) on 16 vCPUs (Intel Xeon), summing to 2.6 min.", "BoltzTraP2, band interpolation and Boltzmann transport, 3 runs (4 atoms, 6 bands): from 4 s (126 irreducible k-points) to 9 s (834 irreducible k-points) on 4 vCPUs (AMD EPYC), summing to 21 s.", "Together these used 43 vCPU-minutes."]}}